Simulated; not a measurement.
{"formula": "MnP2S8", "space_group": "P-1", "property": "Bader charges", "method": {"name": "r²SCAN+rVV10, with Bader's analysis of the density", "program": "our DFT code", "known_error": "In our tests on over 100 crystals, our DFT code's and VASP's mean charges of an element differed by 0.01 e in the median, and by about 0.3 e at most, in perchlorates, where our DFT code's match a calculation with all the electrons."}, "notes": ["Sites are numbered by element in the order of the structure's list, and are given only where an element's atoms differ by 0.05 e or more.", "A Bader charge is not an oxidation state: in a salt it's usually smaller, and in an alloy it also counts how the atoms share the space.", "Our own script averages the atoms' charges, and gives any maximum of the density on a bond between two like atoms of a non-metal or metalloid to those atoms.", "The remaining notes are on the crystal's structure and ground state.", "Without a U, the gap in r²SCAN+rVV10 of a compound with moments on an open d shell can be several times too narrow.", "r²SCAN+rVV10 can choose the wrong magnetic order, or give one to a crystal that really has none."], "caution": "The crystal's structure or ground state is in some doubt; see the notes after the results.", "structure": {"cell": {"a": 5.628, "b": 6.019, "c": 7.25, "alpha": 96.84, "beta": 91.67, "gamma": 95.69}, "sites": [["Mn", "1a", 0, 0, 0], ["P", "2i", 0.4367, 0.1881, 0.2321], ["S", "2i", 0.2036, 0.7964, 0.7539], ["S", "2i", 0.2333, 0.8913, 0.2405], ["S", "2i", 0.2802, 0.3138, 0.0149], ["S", "2i", 0.3654, 0.3627, 0.4913]], "relaxed_in": "r²SCAN+rVV10", "starting_structure": "a calculated one from the Alexandria database"}, "values": {"mean_charges_e": {"Mn": 1.35, "P": 1.58, "S": -0.56}, "charges_of_unlike_sites_e": {"S1": -0.68, "S2": -0.65, "S3": -0.65, "S4": -0.27}, "mean_basin_volumes_Å3": {"Mn": 9.3, "P": 10.1, "S": 26.6}}, "ground_state": {"method": "r²SCAN+rVV10", "program": "our DFT code", "energy_above_hull_meV_per_atom": 62, "magnetic_order": "antiferromagnetic", "kind_of_order_is_decided_in_this_method": false}, "notes_on_the_results": {"notes": ["The remaining notes are on the crystal's structure and ground state.", "The crystal's relaxation began in space group C2/m with 11 atoms in the primitive cell, and didn't keep that symmetry.", "The magnetic order is undecided, since the lowest states are too close to rank with confidence.", "The gap depends on the order: in r²SCAN+rVV10 and on the same k-points, another state, with a net moment of 3.0 μB per formula unit, has a gap that is 0.15 eV narrower."]}, "run_times": {"this_property": ["Our DFT code, r²SCAN+rVV10 single point with Bader charges (22 atoms, 192 k-points, spin-polarised): 88 s on 16 vCPUs (AMD EPYC)."]}}